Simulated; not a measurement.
{"formula": "La3NiAlS7", "space_group": "P6_3", "property": "surface energy and band edges", "of": {"face": "(1 1 -2 0)", "termination": "half a plane of S, with half a plane of Ni2Al2S2 at 0.29 Å, half a plane of S at 0.54 Å and La at 0.73 Å beneath it as cut"}, "method": {"name": "r²SCAN on a slab, with HSE06 for the band edges that are marked so", "program": "dft", "known_error": "Magnets with a gap are untested, and on ten faces of other crystals ionisation energies were on average 0.8 eV too low in r²SCAN and 0.4 eV off in HSE06, and up to 1.7 and 1.1 too low."}, "notes": ["Those differ slightly, which adds to the error of any difference between the runs, and can by itself fail a check.", "The slab was started in the crystal's magnetic order, and no other was tried at the face.", "The band edges are the crystal's own, and leave out the face's states in the gap.", "The moments are sizes, for each element's outermost atoms, however deep those lie. Each is within a sphere whose radius is about 0.4 of its atom's shortest bond, so a change in that bond at the face changes the value by that alone.", "The cut isn't flat, but goes round some atoms.", "The cut breaks 11.2 La–S (2.89 to 3.06 Å), 5.6 Ni–S (2.46 to 2.53 Å) and 1.9 Al–S (2.25 Å) bonds per nm², for the two new faces together.", "The slab's atoms weren't shaken in DFT, so any distortion that orders the orbitals at the face may have been missed. In our tests with a U on six faces whose ions have a choice of orbitals, shaking lowered two surface energies, by 12 and 23%.", "The slab is bare and stoichiometric. A learned potential (PET-OMat) chose its cut and starting positions, from which r²SCAN relaxed it, with its middle held. A reconstruction may have been missed.", "The remaining notes are on the crystal's structure and ground state.", "r²SCAN can choose the wrong magnetic order, or give one to a crystal that really has none."], "caution": "Some of these results are doubtful; see the notes after them.", "structure": {"cell": {"a": 10.134, "c": 6.13}, "sites": [["La", "6c", 0.1439, 0.3736, 0], ["Ni", "2a", 0, 0, 0.3053], ["Al", "2b", "1/3", "2/3", 0.4229], ["S", "2b", "1/3", "2/3", 0.7846], ["S", "6c", 0.0875, 0.2227, 0.5644], ["S", "6c", 0.0999, 0.579, 0.2793]], "relaxed_in": "r²SCAN", "starting_structure": "a calculated one from the Materials Project", "slab": {"atoms": 96, "thickness_A": 20.3, "surface_cell": {"a": 6.13, "b": 17.55, "gamma": 90.0}}}, "values": {"surface_energy_J_per_m2": 0.88, "ionisation_energy_eV": 5.73, "electron_affinity_eV": 4.05, "ionisation_energy_hse06_eV": 6.22, "electron_affinity_hse06_eV": 3.25, "gap_at_face_eV": 0.69, "filled_surface_states_above_valence_top_eV": 0.5, "empty_surface_states_below_conduction_bottom_eV": 0.49, "tensile_surface_stress_averaged_over_directions_N_per_m": -0.1, "outer_atoms_move_out_from_slab_middle_A": {"S": -0.62}, "moment_within_spheres_of_topmost_atoms_μB": {"Ni": 1.27}, "their_moment_within_spheres_in_the_crystal_μB": {"Ni": 1.39}}, "ground_state": {"method": "r²SCAN", "program": "dft", "energy_above_hull_meV_per_atom": 0, "magnetic_order": "antiferromagnetic"}, "notes_on_the_results": {"notes": ["Relaxing forms new Al–S bonds of 2.44 Å in place of severed ones.", "It moves Al atoms by up to 1.5 Å, so the values are of a face that has rearranged, and may no longer end as it was cut.", "The surface stress isn't converged with thickness: a thinner slab gives 0.3 N/m.", "Another cut of this face gives 0.8 J/m².", "The remaining notes are on the crystal's structure and ground state.", "Without a U, the gap in r²SCAN of a compound with moments on an open d shell can be several times too narrow."]}, "run_times": {"this_property": ["The learned potential PET-OMat, first guess at the structure, which DFT may not use (24 atoms): 16 s on 4 vCPUs (AMD EPYC).", "The learned potential PET-OMat, screening and relaxations of candidate slabs, 6 runs: from 70 s (at most 96 atoms, 1 face) to 6.9 min (at most 96 atoms, 12 faces) on 16 vCPUs, summing to 17 min.", "r²SCAN single point, 26 runs (spin-polarised): from 26 s (24 atoms, 28 k-points) to 7.0 min (24 atoms, 456 k-points) on 16 vCPUs (AMD EPYC), summing to 71 min.", "r²SCAN single point (120 atoms, 24 k-points, spin-polarised, cell with vacuum): 16 min on 32 vCPUs (AMD EPYC).", "r²SCAN single point, 3 runs (24 atoms, spin-polarised): from 33 s (16 k-points) to 71 s (20 k-points) on 4 vCPUs (AMD EPYC), summing to 2.8 min.", "r²SCAN relaxation in a fixed cell, 8 runs (spin-polarised, cell with vacuum): from 90 s (48 atoms, 6 k-points, 6 steps) to 8.3 min (96 atoms, 8 k-points, 7 steps) on 16 vCPUs (AMD EPYC), summing to 28 min.", "r²SCAN single point with band energies, 4 runs (bands at 17 k-points, spin-polarised, cell with vacuum): from 4.8 min (72 atoms, 15 k-points) to 9.3 min (96 atoms, 10 k-points) on 16 vCPUs (AMD EPYC), summing to 28 min.", "r²SCAN single point with band energies (24 atoms, 16 k-points, bands at 1 k-point, spin-polarised): 33 s on 4 vCPUs (AMD EPYC).", "HSE06 single point with band energies (24 atoms, 16 k-points, bands at 2 k-points, spin-polarised): 2.2 min on 16 vCPUs (AMD EPYC).", "HSE06 single point, unfinished (48 atoms, 6 k-points, spin-polarised, cell with vacuum): 5.0 h on 16 vCPUs (AMD EPYC).", "HSE06 single point (48 atoms, 4 k-points, spin-polarised, cell with vacuum): 79 min on 16 vCPUs (AMD EPYC).", "HSE06 single point, 2 runs (72 atoms, spin-polarised, cell with vacuum): 48 min (2 k-points) and 53 min (3 k-points) on 32 vCPUs (AMD EPYC).", "r²SCAN single point, 2 runs (72 atoms, spin-polarised, cell with vacuum): 3.9 min (4 k-points) and 26 min (36 k-points) on 16 vCPUs (AMD EPYC).", "r²SCAN single point, 2 runs (96 atoms, 30 k-points, spin-polarised, cell with vacuum): 1.9 to 2.0 h each on 32 vCPUs (AMD EPYC).", "r²SCAN single point, with its SCF unconverged (96 atoms, 30 k-points, spin-polarised, cell with vacuum): 2.0 h on 32 vCPUs (AMD EPYC).", "r²SCAN single point, out of memory (96 atoms, 30 k-points, spin-polarised, cell with vacuum): 3 s on 32 vCPUs (AMD EPYC).", "Together these used 401 vCPU-hours.", "These runs were for 10 cuts of its faces together."]}}